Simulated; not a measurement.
{"property": "capture of carriers at a defect's level", "host": "α-Al₂O₃", "formula": "Al2O3", "space_group": "R-3c", "defect": "Te on a site of O", "symbol": "Te_O", "level": "(+3/+2)", "method": "Every value is calculated by DFT, and not measured, in our plane-wave PAW DFT code. Each is under its method's name: the screened hybrid HSE06; DD-r²SCAN, which is r²SCAN with a share of 1/ε∞ = 0.322 of unscreened exact exchange; the middle-range hybrid HISS; or plain r²SCAN, whose gap is too narrow. The cell has 190 sites, on r²SCAN's lattice, with one mean-value k-point and smooth cutoffs centred on 510 eV (HSE06 and HISS) and 540 eV (DD-r²SCAN and r²SCAN). Each charge's start came from a search of many sites, shapes and spins in r²SCAN and HSE06. HSE06 relaxed those starts. To find two states that a downhill path joins, one charge's structure is then given the other charge and relaxed. Each method relaxed both states at those spins, and followed each along the line through the minima, with closed shells kept unpolarised. Lower electronic states were searched for at both minima's structures, and not at the other points. The points take a looser SCF tolerance than the default, which moved a test's energy by under 0.2 meV. Where the carrier leaves its orbital on the defect, the difference of the two curves is extended as a straight line. Levels have Kumagai and Oba's correction (Phys. Rev. B 89, 195205), and count from that method's own band edges. The ions beyond the cell are added, as a second vibration that a point charge displaces, to the relaxation energies, Huang–Rhys factors, light, barriers and cross-sections. Cross-sections follow Alkauskas, Yan and Van de Walle (Phys. Rev. B 90, 075202), on each method's anharmonic curves. All take HSE06's electron–phonon coupling with the bands within 26 meV of the edge, uncorrected for the cell's charge, and a point charge's Sommerfeld factor at HSE06's harmonic mean mass. That analysis is by our own code. There is no spin–orbit coupling, dispersion term, vibrational entropy or narrowing of the gap by vibrations.", "lab_check": {"result": "This kind missed most of the marks that were set before it was compared with measurements. Only its levels passed. The figures are HSE06's, mostly for Si, Ge and GaN, and no gate oxide or silicon nitride was checked.", "levels": "Passed in HSE06 and DD-r²SCAN, and missed in the other two. 55 of 57 were found, and missed by 0.13 eV on average (10% of the gap), and by up to 0.67. DD-r²SCAN's missed by 0.13, HISS's by 0.18 and r²SCAN's by 0.28. Differences within a host missed by 0.14 eV, which is 90% of their mean size, though those over 0.2 eV had the right sign in 93% of pairs. The only three in oxides (Ga₂O₃ and ZnO) were all about 0.4 eV too shallow (34 to 71% of their depth). HSE06's gaps of GaN and AlN are 8% too narrow, and the other hybrids' 5 to 16% too wide. Oxides' gaps may be further off.", "relaxation_energies": "Missed. 20 were too large by 0.17 eV on average (53% of the measured mean), as an offset and not a factor, and the other hybrids' were larger still. In GaN about 0.07 eV of that comes from how the measured ones are defined. Changes within a host were good to 28%, and those over 0.1 eV had the right sign in 96% of pairs. Ten phonon energies were 37% too low, largely as they leave out the ions beyond the cell.", "light": "Missed. All 16 energies were too low, by 0.45 eV on average (17%; DD-r²SCAN's missed by 12% and HISS's by 11%) and by up to 1.3 in ZnO, though changes over 0.2 eV within a host all had the right sign. Ten widths in GaN were within 11% on average, but their order was unreliable.", "cross_sections": "Missed badly. 30 of 44 got a value. The 16 that release under three times their relaxation energy were off by a median factor of 10, and by up to 10⁵. The other 14 were off by a median factor of about 6,000, and by up to 10¹⁰ or more, nearly all too low, as were all 7 at attractive centres.", "barriers": "Missed. The cross-sections' own had a value for only 11, which missed by 0.02 eV on average, or as much as their size. Of the 16 classical barriers on the curves, 8 were under 0.1 eV, and the rest were 0.12 to 2.3 eV. So a high barrier or a small cross-section here doesn't show that the real capture is slow."}, "known_error": "A random sample, of 69 levels of 25 defects, was repeated in HSE06 in a cell about twice as large, at one k-point. In gaps over 2 eV the levels moved by 0.3% of the gap on average, the relaxation energies by 1.5% of their mean and the barriers by 5% of theirs. In narrower gaps those were 1.3%, 7% and 27%, the last mostly in a few cases. Cross-sections typically moved under twofold, but at worst by over 10⁵ (in Ge). By the later, fuller set of those repeats, about one in nine distances between the minima, and one in seven Huang–Rhys factors, moved by 10% or more. Searching 26 crossings in all coordinates changed their barriers by about 20% of their mean, and lowered 5 by over 0.1 eV. In a small cell, VASP's HSE06 repeated 172 sums of the two relaxation energies to 0.3% of their mean in the wider gaps, and to 0.5% in the narrower. In one more it ended in another electronic state, and was 55% higher. A barrier that rests on an extended curve is rough. Searching 47 defects again, with three times the random moves, found a state that was over 0.1 eV lower at 5 of their 154 stable charges (3%), all in oxides.", "definitions": "Q is the mass-weighted distance along the straight line from the higher charge's minimum (x = 0) to the lower's (x = 1). A charge's relaxation energy is its energy at the other's structure above its own minimum. Its phonon energy is from the cell's curvature along Q about that minimum, and its Huang–Rhys factor counts the phonons in its relaxation. A barrier on the curves is the least classical energy at which the two states meet, with the carrier at its band's edge. Tunnelling or a crossing off the line can make a real activation energy far lower, and a repulsive centre's field adds to it. Marcus's is (released − λ)²/4λ, for the mean relaxation energy λ, where the two are within twofold. A capture is inverted if it releases more than the final charge's relaxation energy. Light's energies are vertical ones, between the level and that band's edge. They're given where they lie in the gap and both charges keep the carrier on the defect, and don't show that it glows. A width is at half height, for a Gaussian. It takes one vibration along the line for all those in the cell, and so is narrower than they would give wherever soft and stiff ones both take part. A cross-section is for direct capture by many phonons alone, into one final structure, and is the coefficient over √(3kT/m), with the density-of-states mass. It leaves out capture through excited or hydrogen-like states, other vibrations, Auger capture and light, so a real one can be far larger. The carrier is taken to be in its band, though many oxides trap holes by themselves. A host's atom between the sites, with an empty site beside it, has sometimes just swung aside by about 1 Å, with its bonds whole. A small v is a vacancy.", "notes_with_values_in_HSE06_unless_they_name_another_method": ["Some of these results are doubtful; see the notes after them."], "band_gap_eV": {"HSE06": 8.11, "DD-r²SCAN": 10.15, "HISS": 9.45, "r²SCAN": 7.15}, "level_above_valence_band_eV": {"HSE06": 3.59, "DD-r²SCAN": 4.67, "HISS": 4.2, "r²SCAN": 2.82}, "distance_between_the_minima_u½Å": {"HSE06": 3.02, "DD-r²SCAN": 3.24, "HISS": 3.25, "r²SCAN": 3.04}, "longest_move_of_an_atom_Å": {"HSE06": 0.22, "DD-r²SCAN": 0.24, "HISS": 0.24, "r²SCAN": 0.22}, "part_of_each_relaxation_energy_from_ions_beyond_the_cell_eV": 0.39, "states": [{"charge": 3, "net_spin_μB": 1, "structure_in_HSE06": "One Al lies between the sites, with 6 O at 1.80 to 2.25 Å and 1 Te at 2.60 Å. One Al lies between the sites, with 6 O at 1.79 to 2.07 Å. One Te lies 0.86 Å from a 4-fold site of O, with 2 O at 1.95 to 2.05 Å and 5 Al at 2.59 to 3.06 Å. A 6-fold site of Al is empty, 1.38 Å from the Al, 4.17 Å from the Al and 1.32 Å from the Te. The two empty sites are 2.65 Å apart.", "relaxation_energy_eV": {"HSE06": 1.49, "DD-r²SCAN": 1.64, "HISS": 1.66, "r²SCAN": 1.45}, "phonon_energy_meV": {"HSE06": 34, "DD-r²SCAN": 34, "HISS": 35, "r²SCAN": 33}, "Huang_Rhys_factor": {"HSE06": 36.0, "DD-r²SCAN": 40.0, "HISS": 40.0, "r²SCAN": 35.0}}, {"charge": 2, "net_spin_μB": 0, "structure_in_HSE06": "One Al lies between the sites, with 4 O at 1.78 to 2.24 Å and 1 Te at 2.49 Å. One Al lies between the sites, with 6 O at 1.79 to 2.09 Å. One Te lies 0.65 Å from a 4-fold site of O, with 2 O at 2.00 to 2.31 Å and 4 Al at 2.42 to 3.02 Å. A 6-fold site of Al is empty, 1.20 Å from the Al, 4.16 Å from the Al and 1.45 Å from the Te. A 6-fold site of Al is empty, 3.84 Å from the Al, 1.51 Å from the Al and 1.69 Å from the Te. The two empty sites are 2.65 Å apart.", "relaxation_energy_eV": {"HSE06": 1.52, "DD-r²SCAN": 1.65, "HISS": 1.67, "r²SCAN": 1.48}, "phonon_energy_meV": {"HSE06": 31, "DD-r²SCAN": 30, "HISS": 30, "r²SCAN": 30}, "Huang_Rhys_factor": {"HSE06": 40.0, "DD-r²SCAN": 45.0, "HISS": 45.0, "r²SCAN": 40.0}}], "electron_capture": {"reaction": "Te_O(+3) + e⁻ → Te_O(+2)", "centre": "attractive", "energy_released_eV": {"HSE06": 4.53, "DD-r²SCAN": 5.48, "HISS": 5.25, "r²SCAN": 4.34}, "barrier_rests_on_an_extended_curve_in": "HSE06, DD-r²SCAN, HISS and r²SCAN", "barrier_on_the_curves_eV": {"DD-r²SCAN": "over 2.5", "HISS": "over 2.5"}, "Marcus's_barrier_eV": {"HSE06": 1.52, "DD-r²SCAN": 2.23, "HISS": 1.94, "r²SCAN": 1.41}, "emitted_light_eV": {"HSE06": 3.01, "DD-r²SCAN": 3.83, "HISS": 3.58, "r²SCAN": 2.85}, "its_width_at_0_K_eV": {"HSE06": 0.66, "DD-r²SCAN": 0.68, "HISS": 0.68, "r²SCAN": 0.66}, "absorbed_light_that_frees_the_carrier_eV": {"HSE06": 6.02, "DD-r²SCAN": 7.11, "HISS": 6.9, "r²SCAN": 5.78}, "doubts_on_the_cross_section": "An attractive centre often captures much faster through its hydrogen-like states.", "direct_multiphonon_cross_section_at_300_K_cm²": {"HSE06": "under 1e-24", "DD-r²SCAN": "under 1e-24", "HISS": "under 1e-24", "r²SCAN": "under 1e-24"}, "in_HSE06": {"coupling_eV_per_u½Å": 0.026, "coupling_taken_at": "Te_O(+2)", "Sommerfeld_factor_at_300_K": 30.0}}, "hole_capture": {"reaction": "Te_O(+2) + h⁺ → Te_O(+3)", "centre": "repulsive", "energy_released_eV": {"HSE06": 3.59, "DD-r²SCAN": 4.67, "HISS": 4.2, "r²SCAN": 2.82}, "barrier_rests_on_an_extended_curve_in": "DD-r²SCAN and HISS", "Marcus's_barrier_eV": {"HSE06": 0.72, "DD-r²SCAN": 1.39, "HISS": 0.97, "r²SCAN": 0.31}, "emitted_light_eV": {"HSE06": 2.09, "DD-r²SCAN": 3.04, "HISS": 2.54, "r²SCAN": 1.37}, "its_width_at_0_K_eV": {"HSE06": 0.64, "DD-r²SCAN": 0.66, "HISS": 0.66, "r²SCAN": 0.63}, "absorbed_light_that_frees_the_carrier_eV": {"HSE06": 5.11, "DD-r²SCAN": 6.32, "HISS": 5.86, "r²SCAN": 4.3}, "doubts_on_the_cross_section": "A point charge overstates the repulsion of so heavy or weakly screened a carrier.", "direct_multiphonon_cross_section_at_300_K_cm²": {"HSE06": "under 1e-24", "DD-r²SCAN": "under 1e-24", "HISS": "under 1e-24", "r²SCAN": 7.1e-24}, "in_HSE06": {"coupling_eV_per_u½Å": 0.01, "coupling_taken_at": "Te_O(+3)", "Sommerfeld_factor_at_300_K": 5.9e-06}}, "agreement_between_methods": {"the_level_lies": {"in the gap's lower half": "HSE06, DD-r²SCAN, HISS and r²SCAN"}, "the_lower_barrier_on_the_curves_is": {"the hole's": "HSE06, DD-r²SCAN, HISS and r²SCAN"}, "the_electron's_capture_is": {"inverted": "HSE06, DD-r²SCAN, HISS and r²SCAN"}, "the_hole's_capture_is": {"inverted": "HSE06, DD-r²SCAN, HISS and r²SCAN"}, "range_of_λ_among_the_hybrids_as_percent_of_its_mean": 10}, "atoms_in_HSE06": {"orbital_that_takes_the_carrier": "By Löwdin's projections at x = 0.5 and one k-point, which can make like atoms differ, it has 42% on Te1 (mostly p), 18% on O8 (mostly p) and 13% on Al3 (mostly p), and 1% on the half of the atoms that is furthest from the defect.", "bonds_and_near_distances_that_change_most_Å_from_+3_to_+2": ["O8–Te1 2.053 → 2.314", "O13–Al2 2.203 → 2.464", "O14–Al2 2.247 → 2.423", "Al3–Te1 2.586 → 2.421", "O12–Al2 2.103 → 2.245", "Al3–O5 2.064 → 2.187"], "columns": "atom | place at x = 0, in Å from the defect's middle | move to x = 1, in Å | moments at x = 0 and 1, in μB | Bader charges likewise", "nearest_atoms": ["Al1 | -0.13 -0.02 2.85 | -0.02 -0.01 -0.01 | 0.00 0.00 | 2.57 2.57", "Te1 | 0.48 0.01 -0.16 | 0.21 0.08 0.02 | 0.41 0.00 | 0.46 -0.16", "Al2 | -0.07 0.03 -2.70 | 0.03 -0.03 0.18 | 0.01 0.00 | 2.56 2.54", "O1 | -1.81 -0.10 2.23 | -0.01 0.00 0.01 | 0.00 0.00 | -1.72 -1.72", "O4 | 0.63 1.50 2.24 | -0.01 0.00 0.01 | 0.01 0.00 | -1.72 -1.72", "O7 | -0.91 1.35 0.11 | 0.05 -0.01 -0.01 | 0.01 0.00 | -1.46 -1.47", "O8 | -0.96 -1.45 0.01 | -0.06 -0.03 -0.01 | 0.15 0.00 | -1.49 -1.60", "O11 | 1.39 0.07 4.25 | 0.00 0.00 0.01 | 0.00 0.00 | -1.74 -1.74", "O12 | 1.38 -0.07 -4.21 | 0.01 -0.02 -0.02 | 0.00 0.00 | -1.74 -1.74", "Al3 | 2.36 1.59 -0.96 | 0.02 0.05 0.07 | 0.12 0.00 | 2.53 2.52"]}, "curves_in_HSE06": {"columns": "x | Q in u½Å | the cell's energy in eV above its own minimum, of Te_O(+3) | of Te_O(+2). Brackets mark a point that the curve leaves out, as one charge's electrons are changing their state there or before it, and a dash one that wasn't obtained.", "points": ["-1.27 | -3.85 | 2.582 | –", "-0.97 | -2.92 | 1.424 | (4.673)", "-0.66 | -1.99 | 0.623 | 3.285", "-0.34 | -1.03 | 0.158 | 2.087", "0.00 | 0.00 | 0.000 | 1.124", "0.25 | 0.76 | 0.076 | 0.620", "0.50 | 1.51 | 0.294 | 0.271", "0.75 | 2.27 | 0.639 | 0.067", "1.00 | 3.02 | 1.099 | 0.000", "1.36 | 4.11 | 1.948 | 0.135", "1.76 | 5.33 | 3.129 | 0.596", "2.17 | 6.57 | (4.542) | 1.400", "2.60 | 7.87 | – | 2.604"]}, "host_crystal": {"primitive_cell_Å": ["-4.7596 0.0000 0.0000", "2.3798 -4.1219 0.0000", "-2.3798 1.3740 4.3321"], "supercell_matrix": [[-2, -3, -1], [0, 2, -1], [3, 0, -1]], "nearest_image_Å": 12.7, "means_over_directions_in_r²SCAN": {"optical_permittivity": 3.1, "static_permittivity": 10.1, "mean_longitudinal_optical_phonon_meV": 108}, "masses_of_one_band_and_valley_in_HSE06": {"electron": {"density_of_states": 0.38, "harmonic_mean": 0.38}, "hole": {"density_of_states": 2.1, "harmonic_mean": 0.9}}}, "notes_on_the_results": {"notes_with_values_in_HSE06_unless_they_name_another_method": ["Te_O(+3) is never the lowest charge (a negative U), by at least 0.18 eV: +4 and +2 are equal at 3.21 eV from the valence band's edge.", "This Te_O(+2) lies 0.55 eV above the lowest that was found at that charge, and so is metastable. The level between the two charges' lowest states is at 3.04 eV from the valence band's edge."]}, "run_times": ["HSE06 relaxation and search for lower electronic states in our DFT code, 4 runs (190 atoms): 19 to 24 s each on one H100.", "HSE06 in our DFT code: both charges' relaxations, the points of both curves, and the searches for lower electronic states (190 atoms): 208 s on one H100.", "HSE06 relaxation of the perfect supercell, and band edges in the primitive cell, in our DFT code (190 atoms): 22 s on one H200.", "HSE06 electron–phonon couplings with the band edges in our DFT code (190 atoms): 102 s on one H100.", "DD-r²SCAN in our DFT code: both charges' relaxations, the points of both curves, and the searches for lower electronic states (190 atoms): 255 s on one H100.", "DD-r²SCAN relaxation of the perfect supercell, and band edges in the primitive cell, in our DFT code (190 atoms): 14 s on one H200.", "HISS in our DFT code: both charges' relaxations, the points of both curves, and the searches for lower electronic states (190 atoms): 214 s on one H100.", "HISS relaxation of the perfect supercell, and band edges in the primitive cell, in our DFT code (190 atoms): 28 s on one H200.", "r²SCAN in our DFT code: both charges' relaxations, the points of both curves, and the searches for lower electronic states (190 atoms): 736 s on 32 vCPUs (AMD EPYC 9755).", "r²SCAN relaxation of the perfect supercell, and band edges in the primitive cell, in our DFT code (190 atoms): 12 s on 32 vCPUs (AMD EPYC)."]}